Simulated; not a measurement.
{"formula": "Ag3PSe4", "space_group": "Pmn2_1", "property": "band gap's change with temperature", "method": {"name": "the non-adiabatic theory of Allen, Heine and Cardona, with r²SCAN's electrons and harmonic phonons from displaced atoms in a supercell", "program": "VASP 6.6.1, with our DFT code for the Born charges and the electronic permittivity; UPET 0.3.1 for the learned potentials; phonopy 4.13.0 to test the phonons; and our own scripts for the force constants, the longest polar waves and Fröhlich's estimate", "known_error": "In our tests on tetrahedral group IV, III–V and II–VI semiconductors, 12 slopes near 300 K were typically 12% off measurement, mostly too gentle, and 15 zero-point shifts 40% off (most against the values in Miglio et al., arXiv:2011.12765), mostly too large in size, but other crystals may err far more: in LiH the method missed nearly all of the gap's measured fall from 0 to 300 K."}, "notes": ["The phonons were calculated in one supercell, of 64 atoms and with one wave vector for its electrons, and interpolated to a mesh of 10×10×12, with a correction for longer polar waves.", "A broadening of the levels by 20 meV leaves the polar phonons' part of the slope unsure by about 20%, and usually too steep.", "The interpolation has the atoms' dipoles but not their quadrupoles, which overstates the piezoelectric coupling to sound, and can steepen the gap's fall by a few hundredths of a meV/K.", "Each shift, and each change of the cell, is from the static crystal, whose atoms are at rest. A band edge's shift is positive upward in energy. The edges' wave vectors are the ground state's, and a real or warm crystal may order its valleys otherwise. Excitons, spin–orbit coupling and the phonons' anharmonicity are left out.", "The real gap of some compounds of Ag widens with warming. If this is such a crystal, even the slope's sign may be wrong. After our tests, and with our DFT code, this method gave PbTe +0.03 meV/K in all and −0.08 at a fixed lattice, against a measured +0.3 to +0.5 (quoted in arXiv:1809.02643).", "Fröhlich's binding, αħω, is what the field of the polar phonons alone would give a carrier at its band edge, and is only for comparison. Its mass is the square of the mean of √m over directions and over the edge's bands, a polar phonon's energy from the edge.", "A band edge's k is in the reciprocal vectors of the cell that is given.", "The remaining notes are on the crystal's structure and ground state.", "r²SCAN puts Cu's and Ag's filled d levels too high, so such a compound's gap is typically 0.6 to 1.1 eV too narrow, and can close."], "caution": "Some of these results are doubtful; see the notes after them.", "values": {"slope_at_300_K_meV_per_K": null, "zero_point_shift_meV": null, "shift_at_300_K_meV": null}, "structure": {"cell": {"a": 7.957, "b": 7.346, "c": 6.675}, "sites": [["Ag", "2a", 0, 0.1626, 0], ["Ag", "4b", 0.2045, 0.2793, 0.3771], ["P", "2a", 0, 0.7986, 0.4069], ["Se", "2a", 0, 0.0644, 0.5688], ["Se", "2a", 0, 0.811, 0.0736], ["Se", "4b", 0.225, 0.6372, 0.5024]], "relaxed_in": "r²SCAN", "starting_structure": "a calculated one from the Materials Project"}, "ground_state": {"method": "r²SCAN", "program": "our DFT code", "energy_above_hull_meV_per_atom": 2, "band_gap_eV": 0.84, "magnetic_order": "none"}, "notes_on_the_results": {"notes": ["No value is given.", "In r²SCAN a phonon branch is imaginary or nearly so between the wave vectors that were calculated.", "Either the crystal is close to a distortion or the interpolation fails, and harmonic averages can't be trusted.", "The run's numbers follow all the same, and may be far off.", "At a fixed lattice, zero-point motion moves the valence edge (at a point near k = (0, 0, 0.37)) by +27 meV and the conduction edge (at Γ) by −29, and so the gap by −56.", "At 300 K these are +35, −69 and −104 meV.", "For comparison, the long-range field of polar phonons alone would bind a hole by 18 meV (α = 1.2, with ⟨√m⟩² = 1.3 electron masses), and an electron by 7 meV (α = 0.44, with ⟨√m⟩² = 0.18 electron masses).", "That is Fröhlich's αħω, with ε∞ = 8.2, ε₀ = 11.3 and a mean polar phonon of 16 meV.", "The phonons' mean energy is 17 meV.", "The atoms' root mean square displacements along one axis at 0 and 300 K are, in pm: P 4.8 and 11.4; Se 4.8 and 14.2; Ag 5.6 and 19.0.", "The thermal expansion is left out, since in the learned potential PET-OMAD, which relaxes the structure in place of DFT, some modes change so steeply with strain that the approximation fails by 300 K, as it does near a soft mode or in a very anharmonic crystal.", "Taken at face value it gives a mean linear coefficient of 47.9 × 10⁻⁶/K.", "Without the expansion there are no totals.", "At a fixed lattice, the gap changes by −0.243 meV/K near 300 K.", "None of these shifts is settled.", "Halving that mesh moves the shifts at 0 and 300 K by 11 and 2 meV, and the slope by 0.04 meV/K.", "Some phonons come out imaginary or next to zero from the interpolation, and the imaginary ones are left out.", "Ag moves so far that anharmonicity, which is left out, probably matters at 300 K.", "In VASP's runs for the vibrations, the gap between the wave vectors of the ground state's edges is 0.82 eV before any shift.", "The remaining notes are on the crystal's structure and ground state.", "The crystal's relaxation moved far from the starting structure."]}, "run_times": {"this_property": ["Our DFT code, r²SCAN single point (16 atoms, 72 k-points): 63 s on 4 vCPUs (AMD EPYC).", "Our DFT code, r²SCAN DFPT permittivity and Born charges with their ground state (16 atoms, 72 k-points, 1,200-point k-mesh for the field's response in a reduced basis): 22 min on 16 vCPUs (AMD EPYC).", "The learned potential PET-OMAD, relaxation, and quasi-harmonic phonons in supercells (16-atom unit cell): 2.9 min on 4 vCPUs (AMD EPYC).", "Our DFT code, r²SCAN single point with band energies (16 atoms, 72 k-points, bands at 1 k-point): 41 s on 4 vCPUs (AMD EPYC)."]}}